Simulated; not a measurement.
{"formula": "InZr4Te8", "space_group": "R-3m", "property": "relaxed structure and formation energy", "method": {"name": "r²SCAN+rVV10", "program": "dft"}, "notes": ["A learned potential took the relaxation's first steps, and DFT finished it. No distortion of lower symmetry was looked for, except any that an order of spins or orbitals brings, so the crystal may be unstable against one.", "The values with spin–orbit coupling rest on a further run, with no atom moved. All the others leave it out.", "The hull is built from a list of measured and predicted phases of these elements, in the same method. Most of those were relaxed by a learned potential and then loosely by DFT, which in a few left the potential's cell as it was.", "In our tests the cohesive energies of 22 transition metals missed by 0.4 eV per atom on average, and a compound carries its elements' errors in proportion.", "The states at the Fermi level are averaged over about 0.1 eV.", "A label such as Zr1 counts that element's sites, in the structure's order.", "The formation energy is relative to fcc In, ω-Zr (lower in r²SCAN+rVV10 than its usual form) and trigonal Te.", "Our list of phases has no other structure of this formula, so none was compared."], "values": {"formation_energy_eV_per_atom": -0.952, "energy_above_hull_meV_per_atom": 25, "cohesive_energy_eV_per_atom": 4.54, "band_gap_eV": 0.0, "states_at_fermi_level_per_eV_per_atom": 0.35, "unenhanced_sommerfeld_coefficient_mJ_per_K2_per_mol_of_atoms": 0.82, "density_g_per_cm3": 5.87, "volume_Å3_per_atom": 32.65, "magnetic_order": "none", "formation_energy_with_spin_orbit_eV_per_atom": -0.945, "band_gap_with_spin_orbit_eV": 0.0, "states_at_fermi_level_with_spin_orbit_per_eV_per_atom": 0.36, "dimensions_of_bonding": 3, "is_polar": false, "nearest_neighbours_Å": {"Zr–Te": 2.9, "In–Te": 3.1}, "neighbours": {"In": "6 Te at 3.10 Å [InTe₆ octahedron, angles 81 to 99°]", "Zr1": "6 Te at 2.90 Å [ZrTe₆ octahedron, angles 86 to 94°]", "Zr2": "6 Te (2 at 2.91 and 4 at 2.92 Å) [ZrTe₆ octahedron, angles 86 to 94°]", "Te1": "3 Zr at 2.91 Å", "Te2": "3 Zr (1 at 2.90 and 2 at 2.92 Å) and 1 In at 3.10 Å"}, "shortest_distances_of_other_pairs_Å": {"Zr–Zr": 4.0}, "lowest_mixture_of_other_formulas": [{"formula": "ZrTe2", "space_group": "P-3m1", "share_of_atoms": 0.894, "formation_energy_eV_per_atom": -1.057, "structure_is_from": "the Materials Project"}, {"formula": "ZrIn6", "space_group": "P6_3/mmc", "share_of_atoms": 0.067, "formation_energy_eV_per_atom": -0.223, "structure_is_from": "our own calculations"}, {"formula": "InTe", "space_group": "R3m", "share_of_atoms": 0.038, "formation_energy_eV_per_atom": -0.439, "structure_is_by_analogy": true}], "energy_above_that_mixture_meV_per_atom": 25}, "structure": {"cell": {"a": 7.993, "c": 23.011}, "sites": [["In", "3a", 0, 0, 0], ["Zr", "3b", 0, 0, 0.5], ["Zr", "9d", 0.5, 0, 0.5], ["Te", "6c", 0, 0, 0.2439], ["Te", "18h", 0.1651, 0.8349, 0.5775]], "relaxed_in": "r²SCAN+rVV10", "before_relaxation": {"source": "a calculated one from the Alexandria database", "space_group": "R-3m", "cell": {"a": 7.962, "c": 24.712}, "sites": [["In", "3a", 0, 0, 0], ["Zr", "3b", 0, 0, 0.5], ["Zr", "9d", 0.5, 0, 0.5], ["Te", "6c", 0, 0, 0.2396], ["Te", "18h", 0.1656, 0.8344, 0.5734]]}}, "notes_on_the_results": {"notes": ["Through its 6 Te, In shares edges with 6 Zr, and corners with 6 Zr. Through its 6 Te, Zr1 shares edges with 6 Zr, and corners with 6 In. Through its 6 Te, Zr2 shares edges with 2 In and 6 Zr.", "No lower state came from starting with parallel spins."], "on_the_method": {"known_error": "On compounds with a large volume per atom in our tests, it missed measured formation enthalpies by 0.06 eV per atom and volumes by 1.7% on average. Its competing phases and elements may have used any of our builds. Put on one zero, their energies agreed within 0.13 meV per atom in nine of ten, but about one magnetic run in fifty ended in another state."}}, "run_times": {"relaxation_and_ground_state": ["The learned potential PET-MAD, first guess at the structure, which DFT may not use (13 atoms): 10 s on 4 vCPUs (AMD EPYC).", "r²SCAN+rVV10 single point (13 atoms, 25 k-points, spin-polarised): 3 s on one H100 GPU.", "r²SCAN+rVV10 single point, 3 runs (13 atoms): from 11 s (108 k-points, light settings) to 38 s (245 k-points) on 4 vCPUs, summing to 63 s.", "r²SCAN+rVV10 single point (13 atoms, 108 k-points, spin-polarised, light settings): 10 s on 16 vCPUs (Intel Xeon).", "r²SCAN+rVV10 relaxation, 2 runs (13 atoms): 28 s (108 k-points, 7 steps) and 49 s (100 k-points, 5 steps) on 4 vCPUs (Intel Xeon).", "r²SCAN+rVV10 single point with band energies (13 atoms, 100 k-points, bands at 90 k-points): 17 s on 16 vCPUs (AMD EPYC).", "r²SCAN+rVV10 single point with density of states (13 atoms, 4×4×4 k-mesh, 8×8×8 k-mesh for the density of states): 55 s on 4 vCPUs (Intel Xeon Platinum 8259CL).", "r²SCAN+rVV10+SOC single point with density of states (13 atoms, 4×4×4 k-mesh, 8×8×8 k-mesh for the density of states): 5 s on one H100 GPU.", "Together these used 21 vCPU-minutes and 8 s of an H100."]}}